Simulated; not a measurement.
{"formula": "MgPd2Sb", "space_group": "P4/mmm", "property": "electric field gradients and quadrupole couplings", "method": {"name": "r²SCAN", "program": "our DFT code", "known_error": "In our tests on 74 crystals, 83 quadrupole couplings of various elements lay typically 10% from the measured ones, and within 25% four times in five, though small ones can be far off."}, "notes": ["The gradients are for atoms at rest. Vzz is the tensor's principal value of largest size. A coupling is the size of eQVzz/h, for the isotope's tabulated quadrupole moment Q (Stone, IAEA, INDC(NDS)-0833, 2021).", "Spin–orbit coupling is left out, which can move the gradients at and beside Sb. In our tests it moved some heavy elements' by next to nothing, and Bi's in Bi₂Se₃ by over half.", "The gradient at Pd is what is left of large parts that cancel. In our repeats of gradients over 0.3 × 10²¹ V/m² that passed our other checks, our DFT code's and VASP's sizes differed by over a quarter at 3 of 36 sites of Pd and 12 of 55 of Pt."], "caution": "Some of these results are doubtful; see the notes after them.", "structure": {"cell": {"a": 4.364, "c": 3.606}, "sites": [["Mg", "1a", 0, 0, 0], ["Pd", "2e", 0, 0.5, 0.5], ["Sb", "1c", 0.5, 0.5, 0]], "relaxed_in": "r²SCAN", "starting_structure": "a calculated one from the Open Quantum Materials Database"}, "values": {"sites": {"Mg": {"Vzz_1e21_V_per_m2": -1.26, "asymmetry": 0.0, "isotope": "25Mg", "quadrupole_coupling_size_MHz": 6.08, "highest_NQR_line_MHz": 1.83}, "Pd": {"Vzz_1e21_V_per_m2": 4.86, "asymmetry": 0.36, "isotope": "105Pd", "quadrupole_coupling_size_MHz": 77.6, "highest_NQR_line_MHz": 22.7}, "Sb": {"Vzz_1e21_V_per_m2": 8.55, "asymmetry": 0.0, "Vzz_axis": "along c", "isotope": "121Sb", "quadrupole_coupling_size_MHz": 112, "highest_NQR_line_MHz": 33.7}}}, "ground_state": {"method": "r²SCAN", "program": "our DFT code", "energy_above_hull_meV_per_atom": 59, "magnetic_order": "none"}, "notes_on_the_results": {"notes": ["By Löwdin's projections, Sb's p orbital along the axis of Vzz holds 1.10 electrons, and the two across it 1.30 each on average. These counts move charge from anions to cations, so they compare only between sites with like neighbours, and to about 0.03 electron. In our tests an imbalance of under 0.2 electron followed the gradient poorly.", "At Mg and Pd, a coarser mesh of k-points may change the gradient by up to a quarter, or by 0.04 × 10²¹ V/m² where it is small.", "The remaining notes are on the crystal's structure and ground state.", "Another structure of this formula, one from the Materials Project in space group Fm-3m, lies 28 meV per atom below the crystal."]}, "run_times": {"this_property": ["Our DFT code, r²SCAN single point with electric field gradients (4 atoms, 14,196 k-points): 24 s on 16 vCPUs (Intel Xeon).", "Our DFT code, r²SCAN single point with electric field gradients (4 atoms, 5,408 k-points): 30 s on 4 vCPUs (Intel Xeon).", "Our DFT code, r²SCAN single point (4 atoms, 3,042 k-points): 25 s on 4 vCPUs (Intel Xeon).", "Together these used 10 vCPU-minutes."]}}